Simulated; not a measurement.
{"formula": "AgCuInGaTe4", "space_group": "I-4", "property": "Seebeck coefficient against doping and temperature", "of": {"carriers": "holes"}, "method": {"name": "Boltzmann equation at a constant relaxation time, on HSE06's bands with spin–orbit coupling, as our own script fitted them to its levels and r²SCAN's", "program": "The DFT code and BoltzTraP2 26.3.1", "known_error": "In our tests on 16 doped crystals with gaps under 1 eV in r²SCAN, it missed 66 measured coefficients by 20 μV/K in the median, and nine in ten by under 70."}, "notes": ["BoltzTraP2 interpolated the bands from 185 k-points that symmetry leaves distinct, and misses further points near the edges by about 3 meV.", "Each mass is that of one parabolic band with as many holes and the same conductivity or Seebeck coefficient.", "The values without an axis are for grains of all orientations side by side.", "While one sign of carrier conducts, the coefficient depends on how the relaxation time changes with energy, and not on its length. The second set of values has scattering in proportion to the density of states, which in doped crystals missed measurements by more, nearly always falling short, and sometimes had the wrong sign.", "The highest power factor is sought among the dopings of 10¹⁷ to 10²¹ per cm³ that give the coefficient the carriers' own sign, and leave the Fermi level within 0.5 eV of the gap.", "Doping only moves the Fermi level in the static crystal's bands, which is crude at 10²¹ per cm³. Phonon drag and polarons are left out, and whether the crystal can be so doped or so heated isn't calculated.", "The remaining notes are on the crystal's structure and ground state.", "r²SCAN+rVV10 puts Cu's and Ag's filled d levels too high, so such a compound's gap is typically 0.6 to 1.1 eV too narrow, and can close.", "With spin–orbit coupling a gap in r²SCAN+rVV10 is usually too narrow, so it needn't be nearer the real one than the gap without."], "caution": "Some of these results are doubtful; see the notes after them.", "structure": {"cell": {"a": 6.256, "c": 12.25}, "sites": [["Ag", "2a", 0, 0, 0], ["Cu", "2c", 0, 0.5, 0.25], ["In", "2d", 0, 0.5, 0.75], ["Ga", "2b", 0, 0, 0.5], ["Te", "8g", 0.2241, 0.2581, 0.3744]], "relaxed_in": "r²SCAN+rVV10", "starting_structure": "a calculated one from the Materials Project"}, "values": {"net_doping_per_cm3": [1e+18, 1e+19, 1e+20, 1e+21], "seebeck_coefficient_microvolt_per_K": {"300 K": [420, 237, 91, 29], "600 K": [531, 336, 160, 57], "900 K": [580, 398, 213, 84]}, "seebeck_coefficient_with_scattering_by_density_of_states_microvolt_per_K": {"300 K": [313, 151, 51, 6], "600 K": [445, 255, 99, 13], "900 K": [327, 315, 141, 23]}, "seebeck_coefficient_by_axis_microvolt_per_K": {"a": {"300 K": [431, 243, 91, 29], "600 K": [534, 338, 160, 57], "900 K": [580, 399, 213, 82]}, "c": {"300 K": [402, 225, 91, 29], "600 K": [526, 332, 160, 59], "900 K": [580, 398, 214, 88]}}, "conductivity_over_relaxation_time_1e18_per_ohm_m_s": {"300 K": [0.067, 0.65, 5.9, 43], "600 K": [0.06, 0.59, 5.6, 42], "900 K": [0.055, 0.54, 5.2, 40]}, "conductivity_over_relaxation_time_by_axis_1e18_per_ohm_m_s": {"a": {"300 K": [0.063, 0.63, 5.9, 42], "600 K": [0.059, 0.59, 5.6, 42], "900 K": [0.055, 0.54, 5.2, 40]}, "c": {"300 K": [0.074, 0.68, 5.9, 43], "600 K": [0.061, 0.6, 5.6, 42], "900 K": [0.056, 0.55, 5.2, 41]}}, "undoped_seebeck_coefficient_microvolt_per_K": {"600 K": -470, "900 K": -295}, "undoped_seebeck_coefficient_with_scattering_by_density_of_states_microvolt_per_K": {"600 K": -756, "900 K": -503}, "undoped_seebeck_coefficient_by_axis_microvolt_per_K": {"a": {"600 K": -480, "900 K": -309}, "c": {"600 K": -451, "900 K": -266}}, "undoped_conductivity_over_relaxation_time_1e18_per_ohm_m_s": {"600 K": 0.0004, "900 K": 0.014}, "undoped_conductivity_over_relaxation_time_by_axis_1e18_per_ohm_m_s": {"a": {"600 K": 0.0004, "900 K": 0.014}, "c": {"600 K": 0.00039, "900 K": 0.013}}, "undoped_carriers_of_each_sign_per_cm3": {"600 K": 1300000000000000.0, "900 K": 5.5e+16}, "fermi_level_below_the_valence_band_top_eV": {"300 K": [-0.05, 0.02, 0.13, 0.43], "600 K": [-0.17, -0.05, 0.1, 0.42], "900 K": [-0.32, -0.14, 0.06, 0.4]}, "conductivity_mass_in_electron_masses": {"300 K": [0.42, 0.44, 0.48, 0.66], "600 K": [0.47, 0.47, 0.5, 0.67], "900 K": [0.51, 0.52, 0.54, 0.7]}, "seebeck_mass_in_electron_masses": {"300 K": [0.57, 0.61, 0.69, 0.96], "600 K": [0.67, 0.68, 0.72, 0.97], "900 K": [0.73, 0.74, 0.77, 0.98]}, "highest_power_factor_over_relaxation_time_1e10_W_per_m_K2_s": {"300 K": 5.1, "600 K": 15, "900 K": 29}, "doping_at_that_power_factor_per_cm3": {"300 K": 5e+19, "600 K": 2e+20, "900 K": 5e+20}, "seebeck_coefficient_at_that_power_factor_microvolt_per_K": {"300 K": 124, "600 K": 120, "900 K": 110}, "gap_of_these_bands_eV": 0.9}, "ground_state": {"method": "r²SCAN+rVV10", "program": "dft", "energy_above_hull_meV_per_atom": 5, "magnetic_order": "none"}, "notes_on_the_results": {"notes": ["The bands are r²SCAN's, corrected by a fit to HSE06's own levels at 35 k-points. Near the edges the fit misses a point that is left out of it by about 3 meV, on average.", "The bands have a gap of 0.90 eV, against a gap of 0.42 eV in r²SCAN with spin–orbit coupling. HSE06 was made self-consistent on a thin k-mesh, which can widen a narrow gap by about 0.05 eV.", "Within 0.3 eV of their top, the valence bands have maxima at Γ (one valley) and at Γ (one valley, 0.04 eV lower).", "The undoped crystal's own electrons and holes change the coefficient by 10 μV/K or more up to 10¹⁸ per cm³ at 900 K, and the second set's often at heavier doping and lower temperature too. Those values hang on the gap, and on giving electrons and holes the same relaxation time.", "The undoped values hang on the gap, and the coefficient above all on the assumption that electrons and holes have the same relaxation time. At 600 and 900 K they hold only for a perfect crystal, since a real one's defects can outnumber so few carriers. At 300 K the gap is too wide for the sums to give them."]}, "run_times": {"this_property": ["r²SCAN single point, 2 runs (8 atoms): 13 s (36 k-points) and 27 s (144 k-points) on 4 vCPUs (Intel Xeon Platinum 8488C).", "r²SCAN single point with band energies, 2 runs (8 atoms, 5×5×5 k-mesh): 14 s (bands at 3 k-points) and 40 s (bands at 80 k-points) on 4 vCPUs (Intel Xeon).", "r²SCAN+SOC single point with band energies, 6 runs (8 atoms, 75 k-points): from 10 s (bands at 3 k-points) to 57 s (bands at 87 k-points) on 16 vCPUs (AMD EPYC), summing to 3.0 min.", "Gaussian-process model of a hybrid's correction to the bands, 3 runs: 1 to 2 s each on 4 vCPUs, summing to 4 s.", "HSE06+SOC single point with band energies, 2 runs (8 atoms, 16 k-points, light settings): 3.3 min (bands at 12 k-points) and 4.4 min (bands at 18 k-points) on 16 vCPUs (AMD EPYC).", "BoltzTraP2, band interpolation and Boltzmann transport (8 atoms, 10 bands, 185 irreducible k-points): 11 s on 4 vCPUs (Intel Xeon).", "BoltzTraP2, band interpolation and search for valleys (8 atoms, 10 bands, 185 irreducible k-points): 9 s on 4 vCPUs (Intel Xeon).", "Together these used 3.0 vCPU-hours."]}}